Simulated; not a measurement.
{"material": "amorphous SiO₂/largely crystalline HfO₂ with an oxide layer of 50% In and 50% Sr", "family": "dipole layers between amorphous silica and largely crystalline hafnia", "design": {"dopant": "Sr", "codopant": "In", "share": 50}, "added_cations_1e14_per_cm2": {"In": 3.63, "Sr": 3.63}, "method": "Learned potentials made this structure. NEP89 quenched the two films, and PET-MAD relaxed them, and then, with every mass set to 25 u, melted the middle of the stack at 5000 K, held it at 3200 K for 4.5 ps, cooled it to 1400 K in 9 ps and then to 100 K, and relaxed it. r²SCAN at 500 eV (PAW, Γ point, dipole correction) then relaxed it for up to 12 steps, towards 0.12 eV/Å. Atoms tagged 0 stayed where the potentials put them, and those tagged 2 moved as one body. The undoped stacks' and crystalline oxides' values were calculated beforehand in the DFT code, with the same PAW files. A threshold shift is the vacuum step of a blank, which is the same stack with a layer of HfO₂, less this stack's.", "check_against_measurements": "This method missed its check: for six elements, differences between mean shifts were 0.32 V off, where 0.25 was allowed and predicting no change gives 0.44. That supports a large change's direction, and not its size. The other quantities are unchecked. No measured shift was compared for In. Measured with Sr alone, in other stacks: the most negative of five caps of unknown dose (Kirsch et al., Applied Physics Letters, 2008), whose shifts were 0.25 to 0.6 V in size (Sivasubramani et al., VLSI Symposium 2007).", "limits": "There is no silicon channel, gate metal or fixed charge, and the layer was put at the interface by hand. The potentials have no explicit long-range electrostatics. PET-MAD's energies favour large dipoles more than r²SCAN's do, so it probably exaggerates differences between layers. The slab's free faces can set its gap. The melt's height is fixed by an assumed volume for each oxide, which the added thickness mostly repeats.", "note": "This is one small glass. Its step scatters from glass to glass by 0.6 to 1.2 V, depending on the layer, so only the mean of many is a prediction. A state's shares are as the DFT code divides it among the atoms, and another division would give other shares.", "zero_of_the_shifts": "The blank only adds HfO₂ to HfO₂, which should shift nothing, yet its vacuum step lies 0.26 ± 0.05 V from that of the stack with no layer, for an unknown cause. So the zero of these shifts is unsure by about that much, and those from the blank were mostly more negative than the measured ones.", "threshold_shift_of_all_cells_V": {"mean": -0.814, "standard_error": 0.07, "cells": 127, "mean_from_the_stack_with_no_layer": -0.549}, "r2SCAN": {"vacuum_step_hafnia_less_silica_eV": -0.388, "slab_gap_eV": 3.267, "highest_filled_state_shares": {"O": 0.95, "Si": 0.01, "Hf": 0.04, "In": 0.0, "Sr": 0.01}, "lowest_empty_state_shares": {"O": 0.59, "Si": 0.03, "Hf": 0.07, "In": 0.25, "Sr": 0.07}, "threshold_shift_V": -1.161, "largest_force_left_eV_per_angstrom": 0.109, "dopants": {"In": {"effective_coordination_number": 4.86, "oxygen_bond_angstrom": 2.139, "share_of_its_oxygens_on_Si": 0.26, "share_of_its_oxygens_on_Hf": 0.74}, "Sr": {"effective_coordination_number": 5.2, "oxygen_bond_angstrom": 2.547, "share_of_its_oxygens_on_Si": 0.3, "share_of_its_oxygens_on_Hf": 0.7}}, "Si_O_Si_bridges": 45, "oxygens_on_one_Si": 6, "O_O_bonds": 0}, "structure_from_the_learned_potentials": {"cell_angstrom": [10.5, 10.5, 29.0], "elements": "O O Si O O O O O O O Si O O O Si Si O O Si Si O O Si Si O O Si O Si Si O Si Si Si Si Si O Si Si O Si O Si O O O O O Si O O O O O O Si O O O O O O O Si O O Si O O O O O Hf O O Hf O O O O O Hf Hf Hf O Hf O O O O Hf O O O Hf O O Hf Hf O O O O O O O Hf O O O Hf Hf Hf O O O O O O O O Hf O O O Hf Hf Hf O Hf O Hf O O Hf O O O O Hf Hf Hf O O O O In Sr O O In O Sr O O O O O Sr Sr In In", "tags": "010111010010110100001001011111000111000000000101000011110111110111111000211212212211112222212211112211211212211121122121221121121222211211221221111111111111111111", "positions_angstrom": [[8.918, 8.432, 8.332], [3.846, 0.087, 12.633], [9.775, 1.052, 7.098], [7.866, 10.034, 10.033], [9.723, 8.224, 10.746], [5.703, 0.544, 11.016], [4.837, 8.443, 7.93], [0.811, 8.122, 12.821], [6.283, 1.078, 8.546], [0.777, 1.049, 6.511], [5.84, 7.232, 11.087], [5.702, 6.305, 5.502], [0.69, 0.494, 11.16], [4.885, 6.631, 9.926], [7.134, 6.383, 6.374], [10.49, 0.588, 12.655], [3.78, 4.45, 5.247], [2.109, 9.531, 5.386], [1.842, 8.138, 6.227], [5.511, 2.351, 7.9], [8.748, 7.36, 13.059], [2.535, 3.349, 7.2], [4.111, 5.93, 5.897], [8.013, 3.757, 10.395], [6.579, 3.515, 7.677], [9.334, 9.936, 12.658], [0.546, 1.412, 9.821], [4.058, 4.181, 11.888], [9.778, 8.352, 12.366], [8.434, 8.533, 9.849], [4.159, 5.885, 7.521], [8.142, 3.76, 7.4], [2.794, 3.078, 8.77], [10.355, 3.37, 11.787], [2.571, 4.672, 11.409], [1.835, 6.912, 13.282], [8.94, 2.442, 6.799], [2.239, 0.499, 6.084], [9.228, 8.556, 6.741], [8.087, 7.658, 5.972], [5.133, 6.892, 8.364], [8.111, 5.044, 6.374], [3.501, 2.99, 5.936], [4.367, 2.756, 8.969], [4.866, 2.257, 6.426], [0.007, 2.84, 10.284], [2.849, 6.98, 5.578], [6.55, 4.366, 10.802], [3.508, 9.333, 8.259], [3.264, 0.193, 7.365], [6.653, 6.576, 7.916], [2.259, 8.384, 7.796], [7.262, 7.536, 10.406], [2.395, 6.215, 11.864], [1.325, 3.907, 12.194], [4.424, 9.993, 11.277], [0.204, 7.961, 6.284], [2.443, 4.298, 9.812], [7.744, 2.126, 10.521], [5.757, 6.191, 12.382], [5.15, 8.562, 11.678], [9.913, 2.138, 12.775], [8.663, 4.085, 8.91], [6.939, 0.824, 9.993], [3.624, 9.75, 9.854], [9.03, 4.296, 11.577], [5.643, 4.486, 12.181], [1.99, 1.725, 9.188], [8.948, 6.168, 16.222], [9.102, 10.183, 6.489], [2.8, 1.732, 5.153], [9.939, 0.973, 8.718], [10.363, 8.07, 23.42], [5.167, 10.462, 20.168], [8.626, 2.895, 19.787], [6.862, 2.822, 23.422], [1.649, 5.213, 20.1], [1.615, 4.116, 23.794], [3.362, 1.347, 22.033], [8.592, 5.379, 20.199], [10.361, 9.322, 21.836], [3.362, 2.821, 23.42], [6.496, 9.638, 16.256], [10.357, 9.247, 19.689], [1.552, 0.919, 16.444], [8.692, 6.702, 18.203], [8.613, 1.677, 23.847], [3.362, 6.598, 22.035], [6.864, 6.597, 22.034], [8.611, 9.366, 23.794], [8.613, 5.485, 22.322], [8.6, 0.086, 20.19], [10.363, 6.6, 22.031], [1.611, 1.675, 23.845], [1.75, 1.126, 18.392], [7.02, 5.524, 18.171], [3.379, 10.22, 18.224], [10.302, 4.086, 19.791], [3.363, 8.071, 23.422], [5.112, 1.675, 23.846], [1.504, 0.112, 20.16], [4.827, 8.449, 16.366], [10.362, 1.348, 22.034], [8.883, 2.04, 16.559], [10.466, 7.929, 18.035], [5.113, 6.925, 23.846], [5.331, 6.884, 17.601], [6.862, 9.321, 21.838], [10.362, 4.072, 21.84], [6.521, 2.676, 18.4], [6.943, 9.194, 19.703], [8.52, 1.439, 18.454], [6.864, 8.07, 23.421], [1.611, 8.086, 20.002], [6.258, 6.4, 15.474], [5.108, 4.116, 23.795], [8.609, 4.117, 23.796], [2.128, 5.049, 17.491], [6.863, 1.348, 22.035], [6.968, 0.084, 18.142], [8.615, 6.925, 23.847], [5.112, 0.235, 22.322], [3.376, 7.189, 18.393], [0.588, 2.706, 18.686], [3.362, 4.071, 21.836], [3.486, 4.417, 18.813], [6.906, 4.203, 19.701], [1.611, 0.236, 22.319], [5.063, 4.964, 20.109], [5.112, 5.486, 22.322], [5.112, 9.365, 23.795], [8.611, 0.236, 22.321], [6.862, 4.07, 21.838], [7.123, 8.089, 17.652], [3.524, 8.899, 19.721], [1.61, 9.366, 23.792], [3.087, 7.77, 13.936], [8.627, 8.056, 19.817], [3.362, 9.32, 21.837], [10.362, 2.821, 23.422], [1.428, 6.625, 18.56], [1.612, 5.486, 22.322], [1.611, 6.925, 23.847], [10.22, 5.351, 18.26], [5.367, 7.93, 19.536], [4.709, 4.94, 17.356], [10.11, 0.41, 15.874], [0.358, 4.515, 15.936], [6.407, 9.08, 14.283], [6.134, 3.62, 13.428], [8.155, 7.528, 14.954], [3.401, 2.443, 18.613], [2.971, 10.117, 14.931], [5.437, 0.847, 16.005], [0.784, 0.356, 14.028], [1.186, 5.898, 14.296], [10.197, 0.168, 18.182], [8.535, 9.56, 15.725], [6.623, 4.036, 16.068], [6.072, 1.099, 13.44], [5.036, 1.152, 18.266], [5.048, 7.478, 14.218]]}, "structure_after_r2SCAN": {"cell_angstrom": [10.5, 10.5, 29.0], "elements": "O O Si O O O O O O O Si O O O Si Si O O Si Si O O Si Si O O Si O Si Si O Si Si Si Si Si O Si Si O Si O Si O O O O O Si O O O O O O Si O O O O O O O Si O O Si O O O O O Hf O O Hf O O O O O Hf Hf Hf O Hf O O O O Hf O O O Hf O O Hf Hf O O O O O O O Hf O O O Hf Hf Hf O O O O O O O O Hf O O O Hf Hf Hf O Hf O Hf O O Hf O O O O Hf Hf Hf O O O O In Sr O O In O Sr O O O O O Sr Sr In In", "tags": "010111010010110100001001011111000111000000000101000011110111110111111000211212212211112222212211112211211212211121122121221121121222211211221221111111111111111111", "positions_angstrom": [[8.918, 8.432, 8.332], [3.809, 0.205, 12.59], [9.775, 1.052, 7.098], [7.912, 10.098, 10.022], [9.751, 8.227, 10.662], [5.689, 0.562, 10.979], [4.837, 8.443, 7.93], [0.853, 8.137, 12.702], [6.283, 1.078, 8.546], [0.777, 1.049, 6.511], [5.812, 7.316, 11.056], [5.702, 6.305, 5.502], [0.761, 0.497, 11.125], [4.865, 6.661, 9.92], [7.134, 6.383, 6.374], [10.571, 0.571, 12.619], [3.78, 4.45, 5.247], [2.109, 9.531, 5.386], [1.842, 8.138, 6.227], [5.511, 2.351, 7.9], [8.745, 7.416, 12.94], [2.535, 3.349, 7.2], [4.111, 5.93, 5.897], [8.034, 3.785, 10.407], [6.579, 3.515, 7.677], [9.403, 9.946, 12.574], [0.559, 1.414, 9.806], [4.109, 4.228, 11.836], [9.828, 8.368, 12.273], [8.436, 8.584, 9.836], [4.159, 5.885, 7.521], [8.142, 3.76, 7.4], [2.794, 3.078, 8.77], [10.409, 3.378, 11.78], [2.614, 4.728, 11.374], [1.935, 7.01, 13.206], [8.94, 2.442, 6.799], [2.239, 0.499, 6.084], [9.228, 8.556, 6.741], [8.087, 7.658, 5.972], [5.133, 6.892, 8.364], [8.111, 5.044, 6.374], [3.501, 2.99, 5.936], [4.367, 2.756, 8.969], [4.866, 2.257, 6.426], [0.019, 2.838, 10.276], [2.849, 6.98, 5.578], [6.592, 4.456, 10.768], [3.508, 9.333, 8.259], [3.264, 0.193, 7.365], [6.653, 6.576, 7.916], [2.259, 8.384, 7.796], [7.217, 7.639, 10.363], [2.489, 6.282, 11.791], [1.371, 3.957, 12.152], [4.386, 10.062, 11.264], [0.204, 7.961, 6.284], [2.458, 4.316, 9.786], [7.708, 2.167, 10.552], [5.766, 6.299, 12.341], [5.096, 8.621, 11.675], [10.01, 2.131, 12.763], [8.663, 4.085, 8.91], [6.942, 0.851, 9.996], [3.603, 9.769, 9.84], [9.064, 4.283, 11.592], [5.672, 4.631, 12.131], [1.992, 1.729, 9.16], [9.068, 6.609, 16.044], [9.102, 10.183, 6.489], [2.8, 1.732, 5.153], [9.939, 0.973, 8.718], [10.507, 8.626, 23.158], [5.281, 10.998, 19.886], [8.771, 3.436, 19.535], [7.006, 3.378, 23.16], [1.793, 5.748, 19.864], [1.759, 4.671, 23.532], [3.506, 1.903, 21.771], [8.731, 5.91, 19.942], [10.505, 9.878, 21.574], [3.506, 3.377, 23.158], [6.611, 10.063, 16.064], [10.503, 9.758, 19.435], [1.63, 1.589, 16.174], [8.835, 7.199, 17.976], [8.757, 2.232, 23.585], [3.506, 7.154, 21.773], [7.008, 7.153, 21.772], [8.755, 9.921, 23.532], [8.757, 6.041, 22.06], [8.738, 0.628, 19.928], [10.507, 7.155, 21.769], [1.755, 2.23, 23.583], [1.883, 1.664, 18.129], [7.162, 6.009, 17.94], [3.455, 10.698, 17.909], [10.441, 4.613, 19.556], [3.507, 8.627, 23.16], [5.256, 2.231, 23.584], [1.641, 0.644, 19.894], [4.916, 8.884, 16.161], [10.506, 1.904, 21.772], [9.027, 2.55, 16.355], [10.603, 8.452, 17.768], [5.257, 7.481, 23.584], [5.454, 7.31, 17.413], [7.006, 9.876, 21.576], [10.506, 4.628, 21.578], [6.665, 3.146, 18.19], [7.074, 9.695, 19.469], [8.624, 1.953, 18.244], [7.008, 8.626, 23.159], [1.738, 8.599, 19.74], [6.331, 6.821, 15.332], [5.252, 4.672, 23.533], [8.753, 4.673, 23.534], [2.278, 5.514, 17.305], [7.007, 1.904, 21.773], [7.105, 0.569, 17.893], [8.759, 7.48, 23.585], [5.256, 0.79, 22.06], [3.515, 7.691, 18.16], [0.738, 3.245, 18.444], [3.506, 4.627, 21.575], [3.591, 4.904, 18.664], [7.042, 4.716, 19.458], [1.755, 0.791, 22.057], [5.22, 5.53, 19.865], [5.256, 6.041, 22.06], [5.256, 9.921, 23.533], [8.755, 0.792, 22.06], [7.006, 4.626, 21.577], [7.228, 8.562, 17.446], [3.639, 9.422, 19.465], [1.754, 9.922, 23.531], [3.116, 7.954, 13.854], [8.771, 8.591, 19.576], [3.506, 9.876, 21.575], [10.506, 3.377, 23.16], [1.571, 7.13, 18.283], [1.756, 6.041, 22.06], [1.755, 7.481, 23.585], [10.373, 5.865, 18.037], [5.483, 8.46, 19.326], [4.838, 5.373, 17.203], [10.197, 0.854, 15.709], [0.469, 4.686, 15.906], [6.489, 9.449, 14.09], [6.191, 3.827, 13.399], [8.204, 7.932, 14.795], [3.538, 2.931, 18.4], [3.042, 10.367, 15.018], [5.506, 1.248, 15.808], [0.872, 0.32, 13.974], [1.346, 5.957, 14.206], [10.341, 0.671, 17.922], [8.607, 10.006, 15.515], [6.766, 4.481, 15.855], [5.966, 1.398, 13.318], [5.157, 1.643, 18.008], [5.1, 7.865, 14.077]]}, "run_times": ["melt and quench of 2 cells with the learned potential PET-MAD, 64 runs (162 atoms): 3,182 to 5,678 s each on 4 vCPUs (AMD EPYC, Intel Xeon).", "r²SCAN relaxation, 128 runs (162 atoms): 132 to 921 s each on 16 vCPUs (AMD EPYC, Intel Xeon).", "HSE06 single point, 4 runs (162 atoms): 503 to 770 s each on 16 vCPUs (AMD EPYC)."]}